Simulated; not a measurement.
{"formula": "C3H5NS2", "space_group": "P-1", "property": "phonon spectrum", "method": {"name": "harmonic phonons by finite displacements in r²SCAN+rVV10", "program": "The DFT code for the forces and phonopy 4.13 for the interpolation, with our own scripts for the force constants and sums", "known_error": "In our tests of r²SCAN on insulators without moments, the highest optical frequency at Γ, without any longitudinal shift, was typically 1.3% from the measured one (91 crystals) and the entropy at 298 K 1.2% (62), with nine in ten within about 6 and 4%, but one soft polar mode was 30% too low."}, "notes": ["The force constants are from frozen waves at 8 distinct wavevectors, on a superlattice that is at least 10 Å across.", "The LO–TO splitting is from Born charges and ε∞ found by perturbation theory with r²SCAN.", "The optical frequencies at Γ are without the shift of the longitudinal modes.", "The sums over the modes are given whether or not the crystal survives to each temperature, and leave out anharmonicity and thermal expansion.", "The low modes, which move whole molecules or free atoms against one another, weren't tested against measurement.", "An instability between the calculated wavevectors could be missed, as could a weak one to a uniform strain.", "The Debye temperature is that of a Debye spectrum with the same mean frequency, and can lie far from the usual one, which rests on the sound waves.", "Wavevectors q are in the reciprocal axes of the conventional cell.", "The remaining notes are on the crystal's structure and ground state.", "In a crystal of molecules, the gap in r²SCAN+rVV10 was typically 35 to 45% narrower than by G₀W₀ in our tests."], "caution": "Some of these results are doubtful; see the notes after them.", "structure": {"cell": {"a": 5.376, "b": 6.393, "c": 7.531, "alpha": 84.6, "beta": 75.59, "gamma": 71.93}, "sites": [["C", "2i", 0.0727, 0.1558, 0.2299], ["C", "2i", 0.1089, 0.4611, 0.6996], ["C", "2i", 0.3083, 0.2408, 0.125], ["H", "2i", -0.002, 0.0821, 0.1367], ["H", "2i", 0.1354, 0.0308, 0.3324], ["H", "2i", 0.3132, 0.6819, 0.5929], ["H", "2i", 0.3544, 0.2138, 0.9781], ["H", "2i", 0.4876, 0.1643, 0.1778], ["N", "2i", 0.1425, 0.6589, 0.68], ["S", "2i", 0.2043, 0.536, 0.1621], ["S", "2i", 0.3307, 0.2275, 0.6079]], "relaxed_in": "r²SCAN+rVV10", "starting_structure": "a measured one from the Crystallography Open Database"}, "values": {"has_imaginary_modes": null, "highest_frequency_cm-1": 3250, "optical_frequencies_at_gamma_cm-1": [43, 76, 86, 90, 99, 99, 118, 121, 121, 128, 143, 194, 203, 273, 298, 444, 444, 536, 539, 609, 609, 666, 671, 720, 731, 758, 763, 817, 818, 938, 940, 1013, 1022, 1042, 1048, 1062, 1063, 1192, 1192, 1256, 1258, 1260, 1264, 1315, 1318, 1382, 1390, 1466, 1467, 1482, 1484, 1550, 1558, 3018, 3020, 3046, 3049, 3063, 3063, 3108, 3108, 3188, 3208], "highest_longitudinal_frequency_at_gamma_cm-1": 3250, "frequencies_at_zone_boundary_cm-1": {"q = (1/2, 0, 1/2)": [29, 62, 65, 67, 73, 85, 96, 100, 103, 111, 112, 123, 125, 131, 199, 201, 274, 301, 442, 444, 532, 544, 608, 610, 667, 670, 719, 732, 762, 767, 820, 820, 936, 943, 1014, 1018, 1054, 1055, 1059, 1064, 1192, 1195, 1249, 1252, 1255, 1263, 1311, 1315, 1382, 1398, 1465, 1466, 1484, 1488, 1553, 1560, 3019, 3020, 3046, 3049, 3063, 3063, 3107, 3108, 3189, 3211], "q = (1/2, 1/2, 0)": [30, 48, 64, 64, 78, 82, 83, 86, 92, 110, 119, 129, 131, 144, 191, 198, 280, 292, 441, 450, 534, 539, 606, 608, 666, 670, 720, 734, 762, 766, 820, 823, 939, 940, 1011, 1018, 1046, 1047, 1062, 1064, 1194, 1196, 1249, 1251, 1261, 1264, 1322, 1323, 1382, 1402, 1465, 1466, 1482, 1484, 1554, 1564, 3019, 3020, 3046, 3049, 3063, 3064, 3108, 3108, 3189, 3222], "q = (1/2, 0, 0)": [35, 43, 62, 66, 73, 86, 86, 98, 109, 113, 114, 122, 132, 133, 194, 205, 274, 301, 443, 444, 531, 544, 608, 610, 668, 671, 719, 732, 764, 765, 819, 820, 938, 941, 1014, 1018, 1053, 1057, 1062, 1062, 1192, 1195, 1248, 1251, 1258, 1261, 1312, 1314, 1379, 1401, 1465, 1466, 1480, 1498, 1553, 1561, 3019, 3020, 3046, 3049, 3063, 3063, 3108, 3108, 3189, 3216], "q = (1/2, 1/2, 1/2)": [43, 60, 66, 69, 71, 79, 87, 88, 97, 110, 119, 123, 127, 136, 195, 197, 281, 291, 443, 447, 534, 540, 607, 608, 667, 668, 722, 732, 762, 767, 820, 823, 935, 943, 1012, 1018, 1045, 1048, 1063, 1063, 1194, 1196, 1248, 1253, 1260, 1264, 1321, 1323, 1385, 1397, 1464, 1468, 1480, 1484, 1553, 1562, 3019, 3020, 3046, 3049, 3063, 3064, 3107, 3108, 3189, 3215], "q = (0, 0, 1/2)": [43, 44, 52, 60, 66, 76, 78, 95, 100, 112, 119, 123, 132, 140, 198, 202, 273, 299, 444, 444, 534, 541, 609, 609, 667, 673, 720, 736, 758, 764, 818, 818, 940, 941, 1014, 1022, 1040, 1056, 1062, 1065, 1192, 1192, 1254, 1260, 1261, 1265, 1316, 1318, 1380, 1392, 1466, 1468, 1480, 1483, 1551, 1557, 3019, 3020, 3046, 3049, 3063, 3064, 3108, 3108, 3188, 3226], "q = (0, 1/2, 0)": [45, 52, 56, 61, 69, 80, 82, 89, 93, 108, 117, 117, 130, 139, 196, 205, 281, 293, 439, 450, 536, 539, 607, 607, 666, 671, 721, 732, 758, 762, 815, 822, 936, 936, 1011, 1019, 1047, 1055, 1060, 1064, 1193, 1195, 1254, 1258, 1260, 1265, 1313, 1328, 1385, 1395, 1466, 1466, 1480, 1484, 1556, 1571, 3018, 3021, 3046, 3049, 3062, 3064, 3108, 3108, 3189, 3208], "q = (0, 1/2, 1/2)": [45, 65, 66, 69, 74, 74, 84, 93, 96, 101, 112, 117, 122, 139, 201, 201, 283, 292, 442, 447, 531, 544, 605, 608, 667, 671, 721, 734, 759, 762, 816, 822, 936, 936, 1012, 1019, 1037, 1059, 1059, 1070, 1193, 1196, 1254, 1259, 1261, 1264, 1312, 1330, 1380, 1399, 1466, 1467, 1480, 1481, 1556, 1569, 3019, 3019, 3046, 3049, 3063, 3064, 3108, 3108, 3188, 3215]}, "dispersion_cm-1": {"(ζ, 0, 0)": {"ζ = 0": [0, 0, 0, 43, 76, 87, 90, 99, 100, 118, 121, 126, 128, 143, 194, 203, 273, 298, 444, 444, 536, 539, 609, 609, 667, 674, 720, 734, 760, 763, 817, 818, 938, 943, 1013, 1022, 1042, 1062, 1063, 1068, 1192, 1192, 1256, 1258, 1260, 1264, 1315, 1319, 1382, 1390, 1467, 1467, 1482, 1484, 1550, 1559, 3018, 3020, 3046, 3049, 3063, 3063, 3108, 3108, 3188, 3233], "ζ = 1/4*": [26, 44, 52, 66, 71, 80, 84, 90, 104, 113, 120, 123, 130, 138, 194, 204, 274, 301, 443, 444, 535, 540, 608, 610, 667, 673, 719, 733, 761, 765, 818, 819, 937, 943, 1013, 1021, 1044, 1061, 1062, 1068, 1192, 1194, 1252, 1254, 1259, 1263, 1312, 1317, 1379, 1397, 1465, 1467, 1480, 1492, 1552, 1559, 3019, 3020, 3046, 3049, 3063, 3063, 3108, 3108, 3188, 3225], "ζ = 1/2": [35, 43, 62, 66, 73, 86, 86, 98, 109, 113, 114, 122, 132, 133, 194, 205, 274, 301, 443, 444, 531, 544, 608, 610, 668, 671, 719, 732, 764, 765, 819, 820, 938, 941, 1014, 1018, 1053, 1057, 1062, 1062, 1192, 1195, 1248, 1251, 1258, 1261, 1312, 1314, 1379, 1401, 1465, 1466, 1480, 1498, 1553, 1561, 3019, 3020, 3046, 3049, 3063, 3063, 3108, 3108, 3189, 3216]}, "(0, ζ, 0)": {"ζ = 0": [0, 0, 0, 43, 76, 87, 90, 99, 100, 118, 121, 121, 128, 143, 194, 203, 273, 298, 444, 445, 536, 539, 609, 610, 667, 671, 720, 731, 758, 763, 817, 818, 938, 941, 1013, 1022, 1042, 1053, 1062, 1064, 1192, 1192, 1256, 1258, 1260, 1264, 1315, 1325, 1383, 1390, 1466, 1467, 1482, 1484, 1550, 1573, 3018, 3021, 3046, 3049, 3063, 3063, 3108, 3108, 3188, 3211], "ζ = 1/4*": [25, 31, 47, 54, 76, 81, 83, 94, 102, 111, 116, 120, 131, 141, 195, 204, 276, 296, 441, 448, 536, 539, 608, 609, 666, 671, 720, 731, 758, 763, 816, 820, 937, 939, 1012, 1021, 1044, 1054, 1060, 1064, 1192, 1194, 1255, 1258, 1260, 1264, 1314, 1327, 1384, 1392, 1466, 1467, 1480, 1485, 1553, 1572, 3018, 3021, 3046, 3049, 3063, 3064, 3108, 3108, 3188, 3209], "ζ = 1/2": [45, 52, 56, 61, 69, 80, 82, 89, 93, 108, 117, 117, 130, 139, 196, 205, 281, 293, 439, 450, 536, 539, 607, 607, 666, 671, 721, 732, 758, 762, 815, 822, 936, 936, 1011, 1019, 1047, 1055, 1060, 1064, 1193, 1195, 1254, 1258, 1260, 1265, 1313, 1328, 1385, 1395, 1466, 1466, 1480, 1484, 1556, 1571, 3018, 3021, 3046, 3049, 3062, 3064, 3108, 3108, 3189, 3208]}, "(0, 0, ζ)": {"ζ = 0": [0, 0, 0, 43, 76, 87, 90, 99, 102, 118, 121, 122, 128, 148, 196, 203, 273, 298, 444, 444, 536, 539, 609, 609, 667, 674, 720, 736, 759, 763, 818, 818, 938, 943, 1013, 1022, 1042, 1057, 1062, 1063, 1192, 1192, 1256, 1258, 1260, 1264, 1315, 1318, 1382, 1390, 1466, 1467, 1482, 1484, 1550, 1558, 3018, 3020, 3046, 3049, 3063, 3063, 3108, 3108, 3188, 3226], "ζ = 1/4*": [24, 31, 38, 49, 71, 78, 89, 95, 108, 116, 118, 124, 125, 146, 197, 202, 273, 299, 444, 444, 535, 540, 609, 609, 667, 673, 720, 736, 758, 764, 818, 818, 938, 942, 1013, 1022, 1041, 1056, 1062, 1064, 1192, 1192, 1255, 1259, 1261, 1264, 1316, 1318, 1381, 1391, 1466, 1467, 1481, 1484, 1551, 1558, 3019, 3020, 3046, 3049, 3063, 3064, 3108, 3108, 3188, 3226], "ζ = 1/2": [43, 44, 52, 60, 66, 76, 78, 95, 100, 112, 119, 123, 132, 140, 198, 202, 273, 299, 444, 444, 534, 541, 609, 609, 667, 673, 720, 736, 758, 764, 818, 818, 940, 941, 1014, 1022, 1040, 1056, 1062, 1065, 1192, 1192, 1254, 1260, 1261, 1265, 1316, 1318, 1380, 1392, 1466, 1468, 1480, 1483, 1551, 1557, 3019, 3020, 3046, 3049, 3063, 3064, 3108, 3108, 3188, 3226]}}, "density_of_states": {"bin_width_cm-1": 200, "percent_of_modes": [23, 4, 6, 12, 6, 12, 12, 9, 0, 0, 0, 0, 0, 0, 0, 14, 2]}, "mean_frequency_cm-1": 1094, "mean_frequency_by_element_cm-1": {"C": 784, "H": 1687, "N": 728, "S": 261}, "debye_temperature_of_the_mean_frequency_K": 2099, "widest_gap_cm-1": 1445, "branch_groups": [{"branches": 14, "range_cm-1": [0, 149], "kinetic_energy_percent": {"S": 48, "C": 28, "H": 12, "N": 12}}, {"branches": 2, "range_cm-1": [191, 206], "kinetic_energy_percent": {"C": 35, "N": 28, "H": 21, "S": 16}}, {"branches": 1, "range_cm-1": [273, 283], "kinetic_energy_percent": {"S": 70, "C": 16}}, {"branches": 1, "range_cm-1": [291, 301], "kinetic_energy_percent": {"S": 74, "C": 14}}, {"branches": 2, "range_cm-1": [439, 450], "kinetic_energy_percent": {"S": 69, "C": 25}}, {"branches": 2, "range_cm-1": [531, 544], "kinetic_energy_percent": {"C": 83}}, {"branches": 2, "range_cm-1": [605, 610], "kinetic_energy_percent": {"S": 42, "C": 42}}, {"branches": 2, "range_cm-1": [665, 676], "kinetic_energy_percent": {"S": 34, "N": 31, "C": 28}}, {"branches": 1, "range_cm-1": [719, 722], "kinetic_energy_percent": {"H": 88}}, {"branches": 1, "range_cm-1": [731, 745], "kinetic_energy_percent": {"H": 85}}, {"branches": 2, "range_cm-1": [758, 767], "kinetic_energy_percent": {"C": 64, "H": 15, "N": 11}}, {"branches": 2, "range_cm-1": [815, 824], "kinetic_energy_percent": {"H": 86, "C": 12}}, {"branches": 2, "range_cm-1": [935, 944], "kinetic_energy_percent": {"C": 62, "H": 24, "N": 14}}, {"branches": 2, "range_cm-1": [1011, 1022], "kinetic_energy_percent": {"H": 69, "C": 28}}, {"branches": 4, "range_cm-1": [1037, 1071], "kinetic_energy_percent": {"C": 65, "N": 15, "H": 15}}, {"branches": 2, "range_cm-1": [1191, 1196], "kinetic_energy_percent": {"H": 85, "C": 13}}, {"branches": 4, "range_cm-1": [1248, 1265], "kinetic_energy_percent": {"H": 87, "C": 12}}, {"branches": 2, "range_cm-1": [1311, 1330], "kinetic_energy_percent": {"H": 52, "C": 42}}, {"branches": 2, "range_cm-1": [1379, 1402], "kinetic_energy_percent": {"H": 65, "C": 28}}, {"branches": 2, "range_cm-1": [1464, 1469], "kinetic_energy_percent": {"H": 91}}, {"branches": 2, "range_cm-1": [1479, 1498], "kinetic_energy_percent": {"H": 91}}, {"branches": 2, "range_cm-1": [1550, 1573], "kinetic_energy_percent": {"H": 39, "N": 38, "C": 23}}, {"branches": 2, "range_cm-1": [3018, 3021], "kinetic_energy_percent": {"H": 95}}, {"branches": 2, "range_cm-1": [3045, 3049], "kinetic_energy_percent": {"H": 95}}, {"branches": 2, "range_cm-1": [3062, 3064], "kinetic_energy_percent": {"H": 91}}, {"branches": 2, "range_cm-1": [3107, 3108], "kinetic_energy_percent": {"H": 90}}, {"branches": 1, "range_cm-1": [3187, 3189], "kinetic_energy_percent": {"H": 92}}, {"branches": 1, "range_cm-1": [3208, 3250], "kinetic_energy_percent": {"H": 92}}], "zero_point_energy_meV_per_atom": 203.5, "vibrational_free_energy_meV_per_atom": {"50 K": 203, "100 K": 201, "200 K": 194, "298 K": 182, "600 K": 127, "1000 K": 17}, "vibrational_entropy_J_per_K_mol_atoms": {"50 K": 2.1, "100 K": 5.0, "200 K": 9.4, "298 K": 12.9, "600 K": 21.9, "1000 K": 30.9}, "isochoric_heat_capacity_J_per_K_mol_atoms": {"50 K": 3.2, "100 K": 5.3, "200 K": 7.6, "298 K": 10.0, "600 K": 15.7, "1000 K": 19.5}, "isochoric_specific_heat_at_298_K_J_per_g_K": 0.921, "mean_on_site_force_constant_N_per_m": {"C": 702, "H": 228, "N": 790, "S": 243}, "rms_displacement_along_one_axis_at_298_K_Å": null, "rms_displacement_along_one_axis_at_0_K_Å": null, "rms_displacement_by_axis_at_298_K_Å": null}, "ground_state": {"method": "r²SCAN+rVV10", "program": "dft", "energy_above_hull_meV_per_atom": 147, "magnetic_order": "none"}, "notes_on_the_results": {"notes": ["No mode is imaginary at the wavevectors that were calculated. Between them the interpolation dips to 18i cm⁻¹ in a few modes, which is probably its own error. Calculated directly at q = (1/6, 0, 1/3), where it gave 18i, the lowest mode is 21 cm⁻¹.", "The zone's boundary is listed only where a wave doubles the cell. The softest mode there has 71% of its kinetic energy on S, 15% on C and 12% on H. H moves furthest.", "The displacements are unsettled and may be far off, and the sums at 50 to 200 K are less sure than the rest, since they rest on the longest waves, which the interpolation makes too soft.", "A mode at Γ or on the zone's boundary is too soft, beside the calculation's noise, to be sure of its frequency or that it's real.", "The dispersion's lines are in the reciprocal axes of the conventional cell, and run from Γ up to the wave that doubles the primitive cell. A point with * is interpolated, which is least sure for the lowest branches, and can make a real mode imaginary. At ζ = 0 the longitudinal modes have their shift for that direction. Here the interpolation may well make the lowest modes too soft."]}, "run_times": {"this_property": ["r²SCAN+rVV10 single point, 332 runs: from 5 s (22 atoms, 96 k-points) to 85 s (132 atoms, 12 k-points) on 16 vCPUs, summing to 1.7 h.", "r²SCAN DFPT permittivity and Born charges with their ground state (22 atoms, 48 k-points, further k-points of its own for the field's response): 10 s on 16 vCPUs (Intel Xeon).", "phonopy, phonon spectrum and thermal properties from given force constants (22 atoms): 13 s on 4 vCPUs (AMD EPYC).", "phonopy, phonon density of states from given force constants (22 atoms): 6 s on 4 vCPUs (AMD EPYC).", "phonopy, phonon dispersion from given force constants (22 atoms): 2 s on 4 vCPUs (AMD EPYC).", "Together these used 28 vCPU-hours."]}}